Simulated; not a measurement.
{"fragment": "SiCl2F", "formula": "SiCl2F", "face": "Mo₃Si(110)", "about": "Part of a network of reactions for the thermal atomic layer deposition of Mo3Si on itself. The slab was cut from the crystal at rev-vdW-DF2's lattice (a = 4.891 Å), and is 6.7 Å thick, with its lowest 44% of atoms held and Si outermost. In rev-vdW-DF2 it had the lowest surface energy of 15 endings of 5 low-index faces that aren't polar, each in its smallest cell, at chemical potentials midway between those of the film's equilibria with its two neighbouring solids. In rev-vdW-DF2's tests of this slab with Cl, CO and an adatom, a finer k-mesh than the energies' moved an energy of adsorption by up to 0.008 eV (0.5%), a wider cell (where the site was the same) by 0.005 eV (0.3%), and more held layers by 0.05 eV (3.1%), where the percentages are of those energies' mean size.", "method": "Plane-wave PAW DFT. rev-vdW-DF2 made the structures and vibrations, from starts that learned potentials proposed, and r²SCAN+rVV10, optB88-vdW and RPBE are single points on those structures. optB88-vdW is close kin to rev-vdW-DF2, so their agreement shows little, and RPBE has no dispersion, so it binds large fragments too weakly. A star marks what is adsorbed. Each fragment is alone in its cell on a clean face, where a film that grows is crowded and rough. Energies are electronic, with no zero-point energy unless they say so. The slab is Mo48Si24, with its lowest 32 atoms held, in a cell of 1.35 nm² by 22.5 Å, with a dipole correction. Its k-mesh is 2×2 shifted for structures and 3×3 shifted for energies, which are extrapolated from a Gaussian smearing of 0.2 eV. Each energy had a search for lower electronic states. rev-vdW-DF2's also tested for a magnet, and the other methods have spin only where it found one. Free molecules and solids were relaxed in rev-vdW-DF2 too, in cells and meshes of their own, and each method has one cutoff for them and the slab. Atoms count as bonded within 1.22 times the sum of their covalent radii plus 0.1 Å, and hollows of different stacking aren't told apart. Wavenumbers are with the slab held still, so by the reduced mass the stretch of a bond to one of its atoms is too low, by up to about half where that atom is much the lighter.", "search": "The learned potential PET-MAD relaxed 112 starts, which were made by docking it at random sites. It then tried 64 changes to the lowest. Another learned potential relaxed 144 more starts. DFT relaxed 5 of the proposed structures.", "known_errors": ["Against 9 binding energies of H, O and small molecules on Ru, Rh and Ir, derived from measurements, the mean absolute error was 0.33 eV (29% of the mean size) in rev-vdW-DF2, 0.49 (43%) in r²SCAN+rVV10, 0.33 (29%) in optB88-vdW and 0.29 (25%) in RPBE. In rev-vdW-DF2, all of them were too strong. RPBE's error is mostly that of NH₃ and two alkanes, which it binds too weakly or not at all. In rev-vdW-DF2, 7 differences between them of over 0.2 eV (0.61 on average) were 25% off, and 100% had the right sign. So rev-vdW-DF2 missed our pass mark (0.2 eV and 25%, with differences under 50% off and 85% right in sign). Trends between faces are barely tested. No measured case had a halogen, a precursor or a large ligand, or was on Mo or a compound.", "A random 75 early fragments were searched again, about three times as hard and from another seed. In rev-vdW-DF2 that found a state over 0.1 eV lower (3% of a mean formation energy) in 6 of them, by at most 0.8 eV. The larger ones among them had had about 50 to 65 starts on PET-MAD, where later ones have 112."], "first_starts_that_became_something_else_on_PET-MAD": {"SiClF* + Cl*": 5, "SiCl2* + F*": 1}, "formation_energy_eV": {"reaction": "HF(g) + SiH4(g) + 2 HCl(g) → SiCl2F* + 3.5 H2(g)", "rev-vdW-DF2": -4.09, "r²SCAN+rVV10": -4.18, "optB88-vdW": -4.21, "RPBE": -3.0, "range": "1.21 eV, 31% of their mean size (0.12 eV without RPBE)", "signs": "agree"}, "in_rev-vdW-DF2": {"bonded": "Si to 1 Mo; Cl to 1 Mo", "bonds_to_the_slab_Å": {"Si2–Mo(s)": [2.49], "Cl4–Mo(s)": [2.64]}, "own_bonds_Å": {"F1–Si2": 1.62, "Si2–Cl3": 2.1, "Si2–Cl4": 2.26}, "bader_charge_e": -0.45, "bader_charges_e": {"F1": -0.86, "Si2": 1.82, "Cl3": -0.73, "Cl4": -0.67}, "work_function_eV": {"clean": 4.7, "with_it": 5.26}, "d_band_centre_of_the_bonded_atoms_when_clean_eV": -0.28, "largest_move_of_a_slab_atom_Å": 0.14, "wavenumbers_cm-1": "36 56 77 107 156 173 182 226 283 341 490 811", "poses_and_their_eV_above_it_on_the_structures_mesh": [["Si to 1 Mo; Cl to 1 Mo", 0.0], ["Si to 1 Mo; Cl to 1 Mo", 0.02], ["Si to 1 Mo; Cl to 1 Si", 0.27], ["F to 1 Mo; Si to 1 Mo", 0.36]], "structure_Å": "F1 0.00 0.00 2.95; Si2 -1.28 0.00 1.97; Cl3 -2.77 -0.84 3.18; Cl4 -1.81 2.19 2.15; Mo(s) -1.14 -0.59 -0.45; Mo(s) -1.96 2.42 -0.47"}, "run_times": ["a search for a fragment's poses with the learned potential PET-MAD (76 atoms): 462 s on 16 vCPUs (AMD EPYC).", "relaxations with a learned potential, and not DFT (76 atoms): 21 s on one shared H100.", "rev-vdW-DF2 relaxation of a slab, 6 runs (72 to 76 atoms): 31 to 177 s each on 16 vCPUs (AMD EPYC).", "rev-vdW-DF2 single point on a slab, with a search for lower electronic states, 3 runs (72 to 76 atoms): 19 to 328 s each on 16 vCPUs (AMD EPYC).", "r²SCAN+rVV10 single point on a slab, with a search for lower electronic states, 2 runs (72 to 76 atoms): 95 to 154 s each on 16 vCPUs (AMD EPYC).", "optB88-vdW single point on a slab, with a search for lower electronic states, 2 runs (72 to 76 atoms): 30 to 44 s each on 16 vCPUs (AMD EPYC).", "RPBE single point on a slab, with a search for lower electronic states, 2 runs (72 to 76 atoms): 39 to 46 s each on 16 vCPUs (AMD EPYC).", "rev-vdW-DF2 force constants of an adsorbate by finite differences in the DFT code (76 atoms): 386 s on 16 vCPUs (AMD EPYC)."]}